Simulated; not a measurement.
{"formula": "RbFeIO6", "space_group": "P312", "property": "relaxed structure and formation energy", "method": {"name": "r²SCAN", "program": "dft", "known_error": "On oxides and halides in our tests, it missed measured formation enthalpies by 0.07 eV per atom and volumes by 1% on average. Its competing phases and elements may have used any of our builds. Put on one zero, their energies agreed within 0.13 meV per atom in nine of ten, but about one magnetic run in fifty ended in another state."}, "notes": ["The values with spin–orbit coupling rest on a further run, with no atom moved and the spins started along c. All the others leave it out.", "The hull is built from a list of measured and predicted phases of these elements, in the same method. Most of those were relaxed by a learned potential and then loosely by DFT, which in a few left the potential's cell as it was.", "In our tests the cohesive energies of 22 transition metals missed by 0.4 eV per atom on average, and a compound carries its elements' errors in proportion.", "Our list of phases has no other structure of this formula, so none was compared.", "r²SCAN can choose the wrong magnetic order, or give one to a crystal that really has none."], "caution": "Some of these results are doubtful; see the notes after them.", "values": {"formation_energy_eV_per_atom": -1.02, "energy_above_hull_meV_per_atom": 16, "cohesive_energy_eV_per_atom": 3.66, "band_gap_eV": 0.93, "gap_is_direct": false, "least_direct_gap_eV": 0.97, "density_g_per_cm3": 4.34, "volume_Å3_per_atom": 15.48, "magnetic_order": "ferromagnetic", "net_moment_μB_per_formula_unit": 2.0, "formation_energy_with_spin_orbit_eV_per_atom": -1.011, "band_gap_with_spin_orbit_eV": 0.9, "dimensions_of_bonding": 3, "is_polar": false, "nearest_neighbours_Å": {"Fe–O": 1.88, "I–O": 1.9, "Rb–O": 2.88}, "neighbours": {"Rb": "6 O at 2.88 Å [6 more O at 3.74 Å]", "Fe": "6 O at 1.88 Å [FeO₆ octahedron, angles 80 to 100°]", "I": "6 O at 1.90 Å [IO₆ octahedron, angles 79 to 100°]", "O": "1 Fe at 1.88 Å, 1 I at 1.90 Å (Fe–O–I 100°) and 1 Rb at 2.88 Å"}, "lowest_mixture_of_other_formulas": [{"formula": "RbIO3", "space_group": "R3m", "share_of_atoms": 0.556, "formation_energy_eV_per_atom": -1.006, "structure_is_from": "the Materials Project"}, {"formula": "FeO2", "space_group": "P4_2/mnm", "share_of_atoms": 0.333, "formation_energy_eV_per_atom": -1.422, "structure_is_from": "our own calculations"}, {"formula": "O2", "space_group": "C2/m", "share_of_atoms": 0.111, "formation_energy_eV_per_atom": -0.028, "structure_is_from": "the Materials Project"}], "energy_above_that_mixture_meV_per_atom": 16}, "structure": {"cell": {"a": 5.016, "c": 6.394}, "sites": [["Rb", "1a", 0, 0, 0], ["Fe", "1d", "1/3", "2/3", 0.5], ["I", "1f", "2/3", "1/3", 0.5], ["O", "6l", 0.3856, -0.0027, 0.6672]], "relaxed_in": "r²SCAN", "before_relaxation": {"source": "a calculated one, made by putting other elements into a structure from the Materials Project or the Crystallography Open Database and relaxing it with the learned potential PET-OMat", "space_group": "P312", "cell": {"a": 5.194, "c": 6.438}, "sites": [["Rb", "1a", 0, 0, 0], ["Fe", "1d", "1/3", "2/3", 0.5], ["I", "1f", "2/3", "1/3", 0.5], ["O", "6l", 0.3925, 0.0111, 0.6699]]}}, "notes_on_the_results": {"notes": ["A learned potential took the first steps in at least one of the crystal's relaxations, and DFT finished the one that gave this structure. The crystal may be unstable against a distortion of lower symmetry.", "Another state ties with parallel spins, which are shown by convention.", "Through its 6 O, Fe shares edges with 3 I. Through its 6 O, I shares edges with 3 Fe. That count leaves out Rb.", "The formation energy is relative to bcc Rb, ferromagnetic bcc Fe, solid I₂ and O₂ molecules.", "The magnetic order is undecided, since the lowest states are too close to rank with confidence.", "The band gap is indirect, from a point near k = (0.33, 0.33, 0.37) to M. Both edges of the gap belong to the minority spin. The least direct gap within one spin lies at a point near k = (0.33, 0.33, 0.45). Here k is in the reciprocal axes of the conventional cell.", "Without a U, the gap in r²SCAN of a compound with moments on an open d shell can be several times too narrow.", "The search for the ground state also went on from the structure and moments of another calculation of this crystal, which had ended lower than its usual starts, and whose times aren't counted here. That calculation began from the same starting structure."]}, "run_times": {"relaxation_and_ground_state": ["r²SCAN single point, 10 runs: from 6 s (9 atoms, 81 k-points, spin-polarised, light settings) to 17 s (9 atoms, 648 k-points) on 4 vCPUs, summing to 2.1 min.", "r²SCAN single point, 9 runs (spin-polarised): from 7 s (9 atoms, 648 k-points) to 77 s (36 atoms, 192 k-points) on 16 vCPUs, summing to 3.4 min.", "r²SCAN relaxation, 5 runs: from 7 s (9 atoms, 294 k-points, spin-polarised, 6 steps) to 6.2 min (36 atoms, 192 k-points, spin-polarised, 6 steps) on 16 vCPUs, summing to 11 min.", "r²SCAN single point, 11 runs (spin-polarised): from 16 s (9 atoms, 192 k-points, light settings) to 5.6 min (36 atoms, 72 k-points) on 4 vCPUs (Intel Xeon), summing to 12 min.", "r²SCAN relaxation, 2 runs (spin-polarised, 2 steps): 25 s (18 atoms, 75 k-points) and 28 s (9 atoms, 150 k-points) on 4 vCPUs (Intel Xeon).", "r²SCAN relaxation, 2 runs (spin-polarised): 75 s (18 atoms, 144 k-points, 12 steps) and 98 s (36 atoms, 45 k-points, 3 steps) on 16 vCPUs (Intel Xeon).", "r²SCAN single point with band energies, 4 runs (9 atoms, spin-polarised): from 28 s (294 k-points, bands at 42 k-points) to 2.8 min (294 k-points, bands at 49 k-points) on 4 vCPUs (Intel Xeon), summing to 5.2 min.", "r²SCAN+SOC single point with band energies (9 atoms, 81 k-points, bands at 12 k-points): 1.7 min on 4 vCPUs (Intel Xeon).", "Together these used 6.1 vCPU-hours."]}}